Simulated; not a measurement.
{"formula": "Li3AsSe4", "space_group": "Pmn2_1", "property": "relaxed structure and formation energy", "method": {"name": "r²SCAN", "program": "dft", "known_error": "On compounds other than oxides and halides in our tests, it missed measured formation enthalpies by 0.06 eV per atom and volumes by 1.6% on average. Its competing phases and elements may have used any of our builds. Put on one zero, their energies agreed within 0.13 meV per atom in nine of ten, but about one magnetic run in fifty ended in another state."}, "notes": ["A learned potential took the relaxation's first steps, and DFT finished it. No distortion of lower symmetry was looked for, except any that an order of spins or orbitals brings, so the crystal may be unstable against one.", "The hull is built from a list of measured and predicted phases of these elements, in the same method. Most of those were relaxed by a learned potential and then loosely by DFT, which in a few left the potential's cell as it was.", "A label such as Li1 counts that element's sites, in the structure's order.", "Our list of phases has no other structure of this formula, so none was compared.", "The gap in r²SCAN is typically 20 to 30% too narrow, by our tests."], "structure": {"cell": {"a": 8.272, "b": 7.016, "c": 6.637}, "sites": [["Li", "2a", 0, 0.1472, 0], ["Li", "4b", 0.2421, 0.3153, 0.4859], ["As", "2a", 0, 0.8196, 0.4875], ["Se", "2a", 0, 0.1306, 0.6078], ["Se", "2a", 0, 0.8072, 0.1361], ["Se", "4b", 0.2307, 0.6634, 0.6027]], "relaxed_in": "r²SCAN", "before_relaxation": {"source": "a calculated one from the Alexandria database", "space_group": "Pmn2_1", "cell": {"a": 8.331, "b": 7.082, "c": 6.697}, "sites": [["Li", "2a", 0, 0.1462, 0], ["Li", "4b", 0.2417, 0.3138, 0.4834], ["As", "2a", 0, 0.8184, 0.4865], ["Se", "2a", 0, 0.1305, 0.6086], ["Se", "2a", 0, 0.8065, 0.1334], ["Se", "4b", 0.2322, 0.661, 0.6011]]}}, "values": {"formation_energy_eV_per_atom": -0.84, "energy_above_hull_meV_per_atom": 15, "cohesive_energy_eV_per_atom": 3.05, "band_gap_eV": 1.69, "gap_is_direct": false, "least_direct_gap_eV": 1.79, "density_g_per_cm3": 3.55, "volume_Å3_per_atom": 24.08, "magnetic_order": "none", "dimensions_of_bonding": 3, "is_polar": true, "nearest_neighbours_Å": {"As–Se": 2.32, "Li–Se": 2.51}, "neighbours": {"Li1": "4 Se (1 at 2.55, 1 at 2.61 and 2 at 2.68 Å) [LiSe₄ tetrahedron, angles 106 to 112°]", "Li2": "4 Se (1 at 2.51, 1 at 2.52 and 2 at 2.56 Å) [LiSe₄ tetrahedron, angles 104 to 115°]", "As": "4 Se (1 at 2.32 and 3 at 2.33 Å) [AsSe₄ tetrahedron]", "Se1": "1 As at 2.32 Å and 3 Li (2 at 2.52 and 1 at 2.61 Å)", "Se2": "1 As at 2.33 Å and 3 Li (2 at 2.51 and 1 at 2.55 Å)", "Se3": "1 As at 2.33 Å and 3 Li (2 at 2.56 and 1 at 2.68 Å)"}, "shortest_distances_of_other_pairs_Å": {"Li–Li": 3.88}, "lowest_mixture_of_other_formulas": [{"formula": "LiAsSe2", "space_group": "Cc", "share_of_atoms": 0.5, "formation_energy_eV_per_atom": -0.638, "structure_is_from": "the Materials Project"}, {"formula": "Li2Se", "space_group": "Fm-3m", "share_of_atoms": 0.375, "formation_energy_eV_per_atom": -1.429, "structure_is_from": "the Materials Project"}, {"formula": "Se", "share_of_atoms": 0.125}], "energy_above_that_mixture_meV_per_atom": 15}, "notes_on_the_results": {"notes": ["Through its 4 Se, each Li shares corners with 8 Li (Li–Se–Li 99 to 117°) and 4 As. Through its 4 Se, As shares corners with 12 Li.", "The formation energy is relative to bcc Li, black As (not its usual form) and trigonal Se.", "The relaxed crystal is itself among the listed phases, one from Alexandria.", "No moments survive from a start with parallel spins.", "The band gap is indirect, from the zone-boundary point k = (0, 0.5, 0) to a point near k = (0, 0, 0.39). The least direct gap lies at a point near k = (0, 0, 0.37). Here k is in the reciprocal axes of the conventional cell."]}, "run_times": {"relaxation_and_ground_state": ["The learned potential PET-MAD, first guess at the structure, which DFT may not use (16 atoms): 13 s on 4 vCPUs (Intel Xeon).", "r²SCAN single point, 2 runs (16 atoms): 39 s (96 k-points) and 45 s (36 k-points, spin-polarised) on 4 vCPUs (Intel Xeon).", "r²SCAN relaxation (16 atoms, 36 k-points, 5 steps): 17 s on 16 vCPUs (Intel Xeon).", "r²SCAN single point with band energies (16 atoms, 36 k-points, bands at 66 k-points): 10 s on 16 vCPUs (AMD EPYC).", "r²SCAN single point with band energies, 3 runs (16 atoms, 36 k-points): from 28 s (bands at 7 k-points) to 40 s (bands at 24 k-points) on 4 vCPUs (Intel Xeon), summing to 1.7 min.", "Together these used 20 vCPU-minutes."]}}